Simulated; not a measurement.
{"formula": "Pd4Pt4Al", "space_group": "I4/mmm", "property": "relaxed structure and formation energy", "method": {"name": "r²SCAN", "program": "dft", "known_error": "On alloys and other crystals with few anions or none in our tests, it missed measured formation enthalpies by 0.05 eV per atom and volumes by 1.5% on average. Its competing phases and elements may have used any of our builds. Put on one zero, their energies agreed within 0.13 meV per atom in nine of ten, but about one magnetic run in fifty ended in another state."}, "notes": ["A learned potential took the relaxation's first steps, and DFT finished it. No distortion of lower symmetry was looked for, except any that an order of spins or orbitals brings, so the crystal may be unstable against one.", "The values with spin–orbit coupling rest on a further run, with no atom moved. All the others leave it out.", "The hull is built from a list of measured and predicted phases of these elements, in the same method. Most of those were relaxed by a learned potential and then loosely by DFT, which in a few left the potential's cell as it was.", "In our tests the cohesive energies of 22 transition metals missed by 0.4 eV per atom on average, and a compound carries its elements' errors in proportion.", "The states at the Fermi level are averaged over about 0.1 eV.", "The formation energy is relative to fcc Pd (ferromagnetic in r²SCAN, unlike the real metal; the moments lower that metal by about 10 meV per Pd atom), fcc Pt and fcc Al."], "caution": "Some of these results are doubtful; see the notes after them.", "structure": {"cell": {"a": 8.29, "c": 3.88}, "sites": [["Pd", "8h", 0.337, 0.337, 0], ["Pt", "8i", 0.3298, 0, 0], ["Al", "2a", 0, 0, 0]], "relaxed_in": "r²SCAN", "before_relaxation": {"source": "a guess, made by putting other elements into another crystal's structure, and relaxing or resizing it with learned potentials", "space_group": "I4/mmm", "cell": {"a": 8.305, "c": 3.874}, "sites": [["Pd", "8h", 0.3375, 0.3375, 0], ["Pt", "8i", 0.3302, 0, 0], ["Al", "2a", 0, 0, 0]]}}, "values": {"formation_energy_eV_per_atom": -0.34, "energy_above_hull_meV_per_atom": 4, "cohesive_energy_eV_per_atom": 5.09, "band_gap_eV": 0.0, "states_at_fermi_level_per_eV_per_atom": 1.01, "unenhanced_sommerfeld_coefficient_mJ_per_K2_per_mol_of_atoms": 2.37, "density_g_per_cm3": 15.36, "volume_Å3_per_atom": 14.81, "magnetic_order": "none", "formation_energy_with_spin_orbit_eV_per_atom": -0.337, "band_gap_with_spin_orbit_eV": 0.0, "states_at_fermi_level_with_spin_orbit_per_eV_per_atom": 0.97, "dimensions_of_bonding": 3, "is_polar": false, "nearest_neighbours_Å": {"Pd–Pd": 2.7, "Pd–Al": 2.72, "Pt–Al": 2.73}, "neighbours": {"Pd": "4 Pd (2 at 2.70 and 2 at 2.82 Å), 2 Al at 2.72 Å and 6 Pt (4 at 2.74 and 2 at 2.79 Å) [cuboctahedron]", "Pt": "1 Al at 2.73 Å, 6 Pd (4 at 2.74 and 2 at 2.79 Å) and 5 Pt (4 at 2.78 and 1 at 2.82 Å) [cuboctahedron]", "Al": "8 Pd at 2.72 Å and 4 Pt at 2.73 Å [cuboctahedron]"}, "shortest_distances_of_other_pairs_Å": {"Al–Al": 3.88}, "lowest_mixture_of_other_formulas": [{"formula": "Pd2Pt5Al", "space_group": "I4/mmm", "share_of_atoms": 0.642, "formation_energy_eV_per_atom": -0.395, "structure_is_by_analogy": true}, {"formula": "Pd5Al", "space_group": "Pnma", "share_of_atoms": 0.185, "formation_energy_eV_per_atom": -0.463, "structure_is_from": "the Materials Project"}, {"formula": "Pd3Pt", "space_group": "Cmmm", "share_of_atoms": 0.173, "formation_energy_eV_per_atom": -0.026, "structure_is_by_analogy": true}], "energy_above_that_mixture_meV_per_atom": 4}, "notes_on_the_results": {"notes": ["Learned potentials relaxed some other structures of this formula and put them higher, and DFT didn't calculate them, so one may still be lower.", "The relaxed crystal is itself among the listed phases, one built by analogy with a form of Pd₄Pt₄Ga.", "No lower state came from starting with parallel or opposed spins."]}, "run_times": {"relaxation_and_ground_state": ["The learned potential PET-MAD, first guess at the structure, which DFT may not use (9 atoms): 13 s on 4 vCPUs (AMD EPYC).", "r²SCAN single point, 10 runs (9 atoms): from 9 s (320 k-points, light settings) to 31 s (320 k-points, spin-polarised, light settings) on 4 vCPUs (AMD EPYC), summing to 2.8 min.", "r²SCAN single point, 8 runs (spin-polarised, light settings): from 10 s (9 atoms, 320 k-points) to 28 s (18 atoms, 180 k-points) on 16 vCPUs (AMD EPYC), summing to 1.9 min.", "r²SCAN relaxation (9 atoms, 320 k-points, 6 steps): 27 s on 4 vCPUs (AMD EPYC).", "r²SCAN single point with band energies (9 atoms, 320 k-points, bands at 159 k-points): 23 s on 4 vCPUs (AMD EPYC).", "r²SCAN single point with density of states (9 atoms, 192 k-points, 1,536-point k-mesh for the density of states): 22 s on 4 vCPUs (AMD EPYC).", "r²SCAN+SOC single point with density of states (9 atoms, 192 k-points, 1,536-point k-mesh for the density of states): 24 s on 16 vCPUs (AMD EPYC).", "Together these used 53 vCPU-minutes."]}}